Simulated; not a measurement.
{"formula": "La6BiSb2Se3", "space_group": "C2/m", "property": "Mössbauer parameters", "of": {"nucleus": "121Sb"}, "method": {"name": "r²SCAN+rVV10", "program": "dft", "known_error": "In our tests its isomer shifts missed 16 measured ones by 0.5 mm/s on average, and its quadrupole couplings missed 83 measured ones of various elements, three of them Sb's, by 10% in the median."}, "notes": ["The parameters are for atoms at rest. Velocities are for the γ ray of 37.13 keV. The coupling is eQVzz, for the ground level's tabulated quadrupole moment Q of −543 mb (Stone, IAEA, INDC(NDS)-0833, 2021).", "The isomer shift is against InSb, from the density at the nucleus by a straight line that is fitted to the measured shifts of 16 sites. In our tests that line put InSb itself at +0.47 mm/s, and not at zero. How well it ranks similar crystals hasn't been tested.", "Spin–orbit coupling is left out, which can move the gradients at and beside Bi and Sb. In our tests it moved some heavy elements' by next to nothing, and Bi's in Bi₂Se₃ by over half."], "caution": "Some of these results are doubtful; see the notes after them.", "values": {"sites": {"Sb": {"isomer_shift_mm_per_s": 1.2, "quadrupole_coupling_mm_per_s": -0.77, "Vzz_1e21_V_per_m2": 1.76, "asymmetry": 0.1, "Vzz_axis": "at 51° to its shortest bond (to La)"}}}, "structure": {"cell": {"a": 19.464, "b": 4.485, "c": 8.921, "beta": 102.84}, "sites": [["La", "4i", 0.1646, 0, 0.5883], ["La", "4i", 0.1705, 0, 0.0793], ["La", "4i", 0.498, 0, 0.2603], ["Bi", "2a", 0, 0, 0], ["Sb", "4i", 0.3333, 0, 0.6669], ["Se", "2c", 0, 0, 0.5], ["Se", "4i", 0.3339, 0, 0.1667]], "relaxed_in": "r²SCAN+rVV10", "starting_structure": "a calculated one from the Alexandria database"}, "ground_state": {"method": "r²SCAN+rVV10", "program": "dft", "energy_above_hull_meV_per_atom": 10, "magnetic_order": "none"}, "notes_on_the_results": {"notes": ["At Sb, a coarser mesh of k-points changes the quadrupole coupling by 0.05 mm/s.", "By Löwdin's projections, Sb's valence shell holds 1.51 s and 3.87 p electrons, of which the p orbital along the axis of Vzz holds 1.29 electrons, and the two across it 1.29 each on average. These counts move charge from anions to cations, so they compare only between sites with like neighbours, and to about 0.03 electron. In our tests an imbalance of under 0.2 electron followed the gradient poorly. In a few test crystals an s electron was worth about −19 mm/s of shift, and a p electron +1."]}, "run_times": {"this_property": ["r²SCAN+rVV10 single point with electric field gradients, 2 runs (12 atoms): 20 s (588 k-points) and 31 s (270 k-points) on 16 vCPUs.", "r²SCAN+rVV10 single point (12 atoms, 270 k-points): 17 s on 16 vCPUs (AMD EPYC).", "Together these used 18 vCPU-minutes."]}}